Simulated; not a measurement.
{"formula": "TlLaSe2", "space_group": "P6_3/mmc", "property": "effective masses", "method": {"name": "r²SCAN+rVV10 without spin–orbit coupling or phonons, as the bare bands' conductivity masses, averaged over each edge's carriers at 300 K", "program": "The DFT code and BoltzTraP2 26.3.1", "known_error": "In our tests against HSE06 with spin–orbit coupling, r²SCAN's mean masses were 8% off for the electrons of 12 semiconductors and 13% off for the holes of nine, which were mostly too light."}, "notes": ["A carrier's mass is the harmonic mean over directions.", "The distance to the next band is the least at one k-point, among the states within 0.1 eV of the edge.", "Spin–orbit coupling on its heavy atoms can change the masses markedly.", "The remaining notes are on the crystal's structure and ground state.", "The gap in r²SCAN+rVV10 is typically 20 to 30% too narrow, by our tests.", "With spin–orbit coupling a gap in r²SCAN+rVV10 is usually too narrow, so it needn't be nearer the real one than the gap without."], "caution": "Some of these results are doubtful; see the notes after them.", "values": {"electron_mass_mₑ": 1.2, "electron_masses_by_direction_mₑ": {"in the ab plane": 1.0, "along c": 1.6}, "electron_density_of_states_mass_mₑ": 3.5, "effective_density_of_conduction_states_at_300_K_per_cm3": 1.6e+20, "conduction_bottom_at": "M", "distance_to_the_next_conduction_band_eV": 0.0, "hole_mass_mₑ": 0.4, "hole_masses_by_direction_mₑ": {"in the ab plane": 0.5, "along c": 0.29}, "hole_density_of_states_mass_mₑ": 0.4, "effective_density_of_valence_states_at_300_K_per_cm3": 6.2e+18, "valence_top_at": "Γ", "distance_to_the_next_valence_band_eV": 0.69}, "structure": {"cell": {"a": 4.373, "c": 15.337}, "sites": [["Tl", "2c", "1/3", "2/3", 0.25], ["La", "2a", 0, 0, 0], ["Se", "4f", "1/3", "2/3", 0.6071]], "relaxed_in": "r²SCAN+rVV10", "starting_structure": "a calculated one from the Alexandria database"}, "ground_state": {"method": "r²SCAN+rVV10", "program": "dft", "energy_above_hull_meV_per_atom": 7, "magnetic_order": "none"}, "notes_on_the_results": {"notes": ["With spin–orbit coupling the conduction bottom is at K, so the electrons' masses may differ from these.", "The remaining notes are on the crystal's structure and ground state.", "The crystal lies 7 meV per atom above another structure of this formula, one built by analogy with a form of TlPrSe₂, in space group R-3m."]}, "run_times": {"this_property": ["r²SCAN+rVV10 single point with band energies, 2 runs (8 atoms, 54 k-points): 9 s (bands at 28 k-points) and 9 s (bands at 33 k-points) on 4 vCPUs (Intel Xeon).", "r²SCAN+rVV10 single point with band energies, 4 runs (8 atoms, 54 k-points): from 11 s (bands at 147 k-points) to 20 s (bands at 320 k-points) on 16 vCPUs (Intel Xeon), summing to 60 s.", "BoltzTraP2, band interpolation and Boltzmann transport (8 atoms, 5 bands, 399 irreducible k-points): 27 s on 4 vCPUs (Intel Xeon).", "Together these used 19 vCPU-minutes."]}}